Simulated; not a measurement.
{"formula": "Bi6SnTe10", "space_group": "R-3m", "property": "band gap under pressure", "method": {"name": "r²SCAN+rVV10, from cells of slightly less and more volume with the shape and atoms relaxed, at 0 K", "program": "dft", "known_error": "In our tests of r²SCAN on nine mostly stiff crystals without moments, the gap's dE/d ln V was on average 1.0 eV from the measured one and its dE/dP 7 meV per GPa, though a soft crystal's error per GPa can be many times that."}, "notes": ["Its molecules, chains or layers are only weakly bound to one another, so the modulus, and any slope per GPa, is rough.", "The remaining notes are on the crystal's structure and ground state.", "The ground state's band edges weren't searched for again with spin–orbit coupling, so its gap with that may be too wide. The ground state's two gaps alone don't show whether spin–orbit coupling has inverted the bands.", "Without spin–orbit coupling, the gap in r²SCAN+rVV10 of a compound of Pb, Bi or Po can be far wider than the real one, as it is in PbTe and Bi₂Te₃.", "With spin–orbit coupling a gap in r²SCAN+rVV10 is usually too narrow, unless the bands are inverted, so it needn't be nearer the real one than the gap without."], "caution": "Some of these results are doubtful; see the notes after them.", "values": {"gap_slope_with_pressure_meV_per_GPa": -112, "gap_slope_with_log_volume_eV": 3.26, "least_direct_gap_slope_with_log_volume_eV": 3.26, "hydrostatic_bulk_modulus_GPa": 29.2}, "structure": {"cell": {"a": 4.403, "c": 105.11}, "sites": [["Bi", "6c", 0, 0, 0.2356], ["Bi", "6c", 0, 0, 0.2961], ["Bi", "6c", 0, 0, 0.4698], ["Sn", "3a", 0, 0, 0], ["Te", "6c", 0, 0, 0.0534], ["Te", "6c", 0, 0, 0.1171], ["Te", "6c", 0, 0, 0.1806], ["Te", "6c", 0, 0, 0.351], ["Te", "6c", 0, 0, 0.4148]], "relaxed_in": "r²SCAN+rVV10", "starting_structure": "a guess, made by putting other elements into another crystal's structure, and relaxing or resizing it with learned potentials"}, "ground_state": {"method": "r²SCAN+rVV10", "program": "dft", "energy_above_hull_meV_per_atom": 0, "band_gap_eV": 0.65, "band_gap_with_spin_orbit_eV": 0.09, "magnetic_order": "none"}, "notes_on_the_results": {"notes": ["With 2% less and more volume (steps of 0.02 in ln V), and the shape and atoms relaxed, the pressure changes by +0.65 and −0.52 GPa, which is a bulk modulus of 29.2 GPa. Each 1% of volume changes a by 0.19% and c by 0.63%.", "The r²SCAN+rVV10 gap changes by −65 meV when squeezed and by +65 meV when stretched, so dE/d ln V is 3.26 eV and dE/dP is −111.6 meV per GPa.", "The gap stays direct, so the least direct gap has nearly the same slope.", "Spin–orbit coupling more than halves the gap in r²SCAN+rVV10, so these values, which leave it out, may be far off."]}, "run_times": {"this_property": ["r²SCAN+rVV10 relaxation in a fixed cell, 7 runs (17 atoms, 100 k-points): from 14 s (1 step) to 76 s (6 steps) on 16 vCPUs (Intel Xeon), summing to 4.7 min.", "r²SCAN+rVV10 single point with band energies, 3 runs (17 atoms, 49 k-points, bands at 16 k-points): 5 to 20 s each on 16 vCPUs, summing to 44 s.", "Together these used 87 vCPU-minutes."]}}